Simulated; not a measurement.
{"formula": "Sr2MnCrCmO7", "space_group": "I4mm", "property": "relaxed structure and formation energy", "method": {"name": "r²SCAN+U (U = 1.7 eV on Mn and 1 eV on Cr)", "program": "dft", "known_error": "On oxides and halides with a U in our tests, it missed measured formation enthalpies by 0.03 eV per atom and volumes by 1% on average."}, "notes": ["DFT took every step of the relaxation. No distortion of lower symmetry was looked for, except any that an order of spins or orbitals brings, so the crystal may be unstable against one.", "The values with spin–orbit coupling rest on a further run, with no atom moved and the spins started along c. All the others leave it out. With Pa to Cm we haven't tested the coupling's effect on the formation energy against measurement, and it can differ much between functionals and between programs.", "The hull is built from a list of measured and predicted phases of these elements, in the same method. Most of those were relaxed by a learned potential and then loosely by DFT, which in a few left the potential's cell as it was.", "The energies of the metals with a U, and of O₂, F₂ and Cl₂, each have a shift that is fitted to measured formation enthalpies.", "The density takes Cm's mass number as 247.", "The states at the Fermi level are averaged over about 0.1 eV.", "A label such as Sr1 counts that element's sites, in the structure's order.", "Our list of phases has no other structure of this formula, so none was compared.", "Nearly all the compounds of Cm from which the hull is built are copies of like elements' compounds, so a missing competing phase is likelier than usual.", "Curium has no stable isotope, so this crystal is radioactive.", "r²SCAN+U can choose the wrong magnetic order, or give one to a crystal that really has none."], "caution": "Some of these results are doubtful; see the notes after them.", "structure": {"cell": {"a": 3.826, "c": 20.083}, "sites": [["Sr", "2a", 0, 0, 0], ["Sr", "2a", 0, 0, 0.3675], ["Mn", "2a", 0, 0, 0.5863], ["Cr", "2a", 0, 0, 0.7807], ["Cm", "2a", 0, 0, 0.1847], ["O", "2a", 0, 0, 0.4919], ["O", "2a", 0, 0, 0.6808], ["O", "2a", 0, 0, 0.8779], ["O", "4b", 0, 0.5, 0.0926], ["O", "4b", 0, 0.5, 0.2725]], "relaxed_in": "r²SCAN+U (U = 1.7 eV on Mn and 1 eV on Cr)", "before_relaxation": {"source": "a guess, made by putting other elements into another crystal's structure, with its cell estimated from like compounds, by learned potentials and a fit to DFT's volumes", "space_group": "I4mm", "cell": {"a": 3.818, "c": 20.055}, "sites": [["Sr", "2a", 0, 0, 0], ["Sr", "2a", 0, 0, 0.3666], ["Mn", "2a", 0, 0, 0.5868], ["Cr", "2a", 0, 0, 0.7796], ["Cm", "2a", 0, 0, 0.1844], ["O", "2a", 0, 0, 0.4918], ["O", "2a", 0, 0, 0.681], ["O", "2a", 0, 0, 0.8767], ["O", "4b", 0, 0.5, 0.0938], ["O", "4b", 0, 0.5, 0.2712]]}}, "values": {"formation_energy_eV_per_atom": -2.844, "energy_above_hull_meV_per_atom": 32, "band_gap_eV": 0.0, "states_at_fermi_level_per_eV_per_atom": 0.17, "unenhanced_sommerfeld_coefficient_mJ_per_K2_per_mol_of_atoms": 0.41, "density_g_per_cm3": 7.24, "volume_Å3_per_atom": 12.25, "magnetic_order": "ferrimagnetic", "kind_of_order_is_decided_in_this_method": false, "net_moment_μB_per_formula_unit": 7.58, "formation_energy_with_spin_orbit_eV_per_atom": -2.834, "band_gap_with_spin_orbit_eV": 0.0, "states_at_fermi_level_with_spin_orbit_per_eV_per_atom": 0.17, "dimensions_of_bonding": 3, "is_polar": true, "nearest_neighbours_Å": {"Mn–O": 1.9, "Cr–O": 1.92, "Sr–O": 2.45, "Cm–O": 2.6}, "neighbours": {"Sr1 and Sr2": "9 O at 2.45 to 2.71 Å", "Mn": "6 O (2 at 1.90 and 4 at 1.92 Å) [MnO₆ octahedron, angles 86 to 94°]", "Cr": "6 O (4 at 1.92, 1 at 1.95 and 1 at 2.00 Å) [CrO₆ octahedron, angles 85 to 95°]", "Cm": "12 O (4 at 2.60, 4 at 2.66 and 4 at 2.71 Å) [CmO₁₂ cuboctahedron]", "O1": "1 Mn at 1.90 Å and 5 Sr (1 at 2.50 and 4 at 2.71 Å)", "O2": "1 Mn at 1.90 Å, 1 Cr at 2.00 Å (Mn–O–Cr 180°) and 4 Cm at 2.71 Å", "O3": "1 Cr at 1.95 Å and 5 Sr (1 at 2.45 and 4 at 2.71 Å)", "O4": "2 Mn at 1.92 Å (172° apart), 2 Cm at 2.66 Å and 2 Sr at 2.67 Å", "O5": "2 Cr at 1.92 Å (170° apart), 2 Cm at 2.60 Å and 2 Sr at 2.70 Å"}, "shortest_distances_of_other_pairs_Å": {"Sr–Mn": 3.21, "Sr–Cr": 3.22, "Cr–Cm": 3.32, "Mn–Cm": 3.35, "Sr–Cm": 3.67, "Sr–Sr": 3.79, "Mn–Mn": 3.83, "Cr–Cr": 3.83, "Cm–Cm": 3.83, "Mn–Cr": 3.9}, "lowest_mixture_of_other_formulas": [{"formula": "Sr2MnO4", "space_group": "I4/mmm", "share_of_atoms": 0.583, "formation_energy_eV_per_atom": -2.74, "structure_is_from": "the Materials Project"}, {"formula": "CrCmO3", "space_group": "Pnma", "share_of_atoms": 0.417, "formation_energy_eV_per_atom": -3.066, "structure_is_by_analogy": true}], "energy_above_that_mixture_meV_per_atom": 32}, "notes_on_the_results": {"notes": ["Through its 9 O, Sr1 shares faces with 4 Sr, 4 Mn and 1 Cm, edges with 4 Sr, and corners with 4 Sr, 1 Cr and 4 Cm. Through its 9 O, Sr2 shares faces with 4 Sr, 4 Cr and 1 Cm, edges with 4 Sr, and corners with 4 Sr, 1 Mn and 4 Cm. Through its 6 O, Mn shares faces with 4 Sr and 4 Cm, and corners with 1 Sr, 4 Mn (Mn–O–Mn 172°) and 1 Cr. Through its 6 O, Cr shares faces with 4 Sr and 4 Cm, and corners with 1 Sr, 1 Mn and 4 Cr (Cr–O–Cr 170°). Through its 12 O, Cm shares faces with 2 Sr, 4 Mn, 4 Cr and 4 Cm, and corners with 8 Sr and 4 Cm.", "The formation energy is relative to fcc Sr (ferromagnetic in r²SCAN, unlike the real metal; the moments lower that metal by about 8 meV per Sr atom), Mn's fitted energy, Cr's fitted energy, antiferromagnetic distorted double hcp Cm and O₂'s fitted energy.", "The relaxed crystal is itself among the listed phases, one built by analogy with a form of Sr₂GdMnCrO₇.", "The magnetic order is undecided, since the lowest states are too close to rank with confidence.", "The Mn ions lie on a symmetry axis and, by a rough count from the net moment, may have their d level partly filled, and no run started from a Jahn–Teller distortion that alternates from ion to ion. So r²SCAN+U could have missed a gap that needs such a distortion, or an order of the orbitals or charges.", "Occupations of the d shells' natural orbitals, out of 1 for each spin, with U = 1 eV on Cr and 1.7 eV on Mn: Mn, majority 1.00, 0.99 × 2, 0.62, 0.51 and minority 0.29, 0.25, 0.13 × 2, 0.11; Cr, majority 0.98 × 2, 0.81, 0.33 × 2 and minority 0.27 × 2, 0.13 × 3.", "The electrons with a U may settle in several states, and this is the lowest that a search found in this cell.", "The crystal comes out as a metal with its U, which suits insulators: a U favours moments, and an order of charges or orbitals that would open a gap can be missed."]}, "run_times": {"relaxation_and_ground_state": ["r²SCAN+U single point, 13 runs (spin-polarised): from 31 s (12 atoms, 49 k-points, light settings) to 2.6 min (24 atoms, 64 k-points, light settings) on 4 vCPUs (Intel Xeon), summing to 18 min.", "r²SCAN+U single point, 8 runs (spin-polarised): from 30 s (12 atoms, 675 k-points) to 1.8 min (12 atoms, 800 k-points) on 16 vCPUs, summing to 9.1 min.", "r²SCAN+U search for the lowest filling of the orbitals, 2 runs (12 atoms, 25 k-points, spin-polarised, light settings): 25 to 95 s each on 4 vCPUs (Intel Xeon).", "r²SCAN+U relaxation, 4 runs (spin-polarised): from 68 s (12 atoms, 256 k-points, 8 steps) to 3.2 min (24 atoms, 144 k-points, 7 steps) on 16 vCPUs, summing to 9.0 min.", "r²SCAN+U single point with band energies, 2 runs (12 atoms, 800 k-points, spin-polarised): 71 s (bands at 7 k-points) and 2.5 min (bands at 157 k-points) on 16 vCPUs (Intel Xeon).", "r²SCAN+U single point with density of states (12 atoms, 144 k-points, 1,152-point k-mesh for the density of states, spin-polarised): 24 s on 16 vCPUs (AMD EPYC).", "r²SCAN+U+SOC single point with density of states (12 atoms, 144 k-points, 1,152-point k-mesh for the density of states): 80 s on 16 vCPUs (AMD EPYC).", "Together these used 7.6 vCPU-hours."]}}